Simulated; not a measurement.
{"formula": "U4C2N", "space_group": "R-3m", "property": "plasma frequency and Fermi velocity", "method": {"name": "r²SCAN", "program": "The DFT code and BoltzTraP2 26.3.1", "known_error": "In our tests on 28 metals, its plasma frequencies missed the measured ones by 13% in the median and were mostly too high, most of all in the magnets Fe and FeSn, at 1.7 and 2.6 times the measured."}, "notes": ["BoltzTraP2 interpolated the bands from 198 irreducible k-points. The sums over the Fermi surface are at 300 K, without spin–orbit coupling. The plasma frequency is Drude's, unscreened. All electrons are taken to have one mean free path λ, which isn't calculated. Correlations that make electrons heavier are left out.", "In reality an actinide's 5f bands are much changed by spin–orbit coupling and by correlation, which are left out, so these figures are only a rough guide wherever those bands reach the Fermi level.", "These are the figures of the magnetic order that is given, and can change much with that order.", "The remaining notes are on the crystal's structure and ground state.", "A partly filled 5f shell has several states in r²SCAN, and a calculation can end in one that is up to 0.1 eV per atom above the lowest, with another gap and another ranking of the magnetic orders. In our tests, r²SCAN's volumes for metals with moments on uranium ran from 4% too small to 7% too large.", "DFT can miss strong correlation in the 5f bands of uranium, so the real states at the Fermi level may be quite different.", "r²SCAN can give a metal moments that are too large, or that the real one lacks, and can choose the wrong order."], "caution": "The crystal's structure or ground state is in some doubt; see the notes after the results.", "structure": {"cell": {"a": 3.475, "c": 31.436}, "sites": [["U", "6c", 0, 0, 0.1406], ["U", "6c", 0, 0, 0.2872], ["C", "6c", 0, 0, 0.4274], ["N", "3a", 0, 0, 0]], "relaxed_in": "r²SCAN", "starting_structure": "a calculated one from the Alexandria database"}, "values": {"plasma_frequency_eV": 2.97, "rms_fermi_velocity_1e5_m_per_s": 2.21, "resistivity_times_mean_free_path_1e-16_ohm_m2": 13.0, "lowest_plasma_frequency_eV": 2.36, "highest_plasma_frequency_eV": 3.23, "resistivity_times_mean_free_path_along_best_axis_1e-16_ohm_m2": 10.9, "resistivity_times_mean_free_path_along_worst_axis_1e-16_ohm_m2": 21.0}, "ground_state": {"method": "r²SCAN", "program": "dft", "energy_above_hull_meV_per_atom": 11, "magnetic_order": "antiferromagnetic"}, "notes_on_the_results": {"notes": ["The plasma frequency is 3.23 eV in the ab plane and 2.36 along c, with a root mean square of 2.97. On their own k-mesh, these sums have 1.08 states per eV and atom at the Fermi level.", "The resistivity times λ is 10.9 × 10⁻¹⁶ Ω m² in the ab plane and 21.0 along c, with a harmonic mean of 13.0.", "The remaining notes are on the crystal's structure and ground state.", "The ground state's moments on uranium are the spins alone, without the orbital moments that spin–orbit coupling brings. The real moments on uranium, and their order, may be quite different, and in many such metals they vanish."]}, "run_times": {"this_property": ["r²SCAN single point with band energies, 3 runs (7 atoms, 784 k-points, spin-polarised): from 31 s (bands at 198 k-points) to 38 s (bands at 88 k-points) on 16 vCPUs (Intel Xeon), summing to 1.8 min.", "BoltzTraP2, band interpolation and Boltzmann transport, 2 runs (7 atoms, 12 bands): 7 s (198 irreducible k-points) and 8 s (88 irreducible k-points) on 4 vCPUs (AMD EPYC).", "Together these used 29 vCPU-minutes."]}}